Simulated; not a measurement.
{"formula": "MgPdCuZn", "space_group": "F-43m", "property": "orbital make-up of the electronic states", "method": {"name": "r²SCAN, with Löwdin's projections of the states", "program": "our DFT code", "known_error": "In our tests on 61 crystals, our DFT code and VASP agreed within 0.05 eV on a centre and 1 point on a share nine times in ten, but another choice of orbitals often changes a share by 10 to 60% of itself, and typically moves a centre by 0.1 eV, or by 0.3 for an early metal's d and 0.7 for a metal's p."}, "notes": ["Our DFT code projects the states on free atoms' orbitals, made orthogonal by Löwdin's method, and our own script averages over energy, so counts and shares are approximate.", "A shell's centre is the mean energy of the middle 80% of its filled states, over all its element's atoms, and its marks are the means around their 10% and 90% points. Its count includes its share of the bonds, so a formally empty shell has one too.", "In our tests against measurement (in arXiv:1505.05245 and arXiv:2007.11150), r²SCAN put the d states of Zn and Cd 1.6 to 3.2 eV too high.", "Energies are from the Fermi level, and states are counted down to −12 eV, or −17 for Zn 3d. A shell may have gaps between its marks, so its centre is a mean and needn't be a level. Weight in a distant band can pull a mark far out, and the centre too.", "Densities of states are of both spins, and are converged to about 5%, except beside narrow peaks and in dips. Those at the Fermi level are averaged over about 0.1 eV, so beside a steep edge they take in its tail."], "caution": "Some of these results are doubtful; see the notes after them.", "values": {"filled_shells": {"Pd 4d": {"electrons_per_atom": 9.6, "centre_eV": -3.36, "lower_mark_eV": -4.9, "upper_mark_eV": -2.2}, "Cu 3d": {"electrons_per_atom": 9.8, "centre_eV": -3.11, "lower_mark_eV": -4.0, "upper_mark_eV": -2.5}, "Zn 3d": {"electrons_per_atom": 10.0, "centre_eV": -7.41, "lower_mark_eV": -7.5, "upper_mark_eV": -7.0}}, "states_at_the_fermi_level_per_eV_per_atom": 0.31, "mean_states_per_eV_per_atom_in_ranges_from_the_fermi_level": {"−1.5 to 0 eV": 0.33, "−0.3 to 0 eV": 0.32, "0 to 0.3 eV": 0.3, "0 to 1.5 eV": 0.26}, "shares_at_the_fermi_level_percent": {"Pd 4d": 14, "Cu 3d": 6, "Zn 3d": 1, "the rest": 80}, "states_at_the_fermi_level_per_eV_per_atom_of_its_element": {"Pd 4d": 0.17, "Cu 3d": 0.073, "Zn 3d": 0.007}}, "structure": {"cell": {"a": 6.104}, "sites": [["Mg", "4a", 0, 0, 0], ["Pd", "4c", 0.25, 0.25, 0.25], ["Cu", "4d", 0.75, 0.75, 0.75], ["Zn", "4b", 0.5, 0.5, 0.5]], "relaxed_in": "r²SCAN", "starting_structure": "a calculated one from the Open Quantum Materials Database"}, "ground_state": {"method": "r²SCAN", "program": "our DFT code", "energy_above_hull_meV_per_atom": 54, "magnetic_order": "none"}, "notes_on_the_results": {"notes": ["Within 1.5 eV of the Fermi level the density of states, per eV and atom and averaged over about 0.1 eV, is highest (0.41) at −0.85 eV. Within 1.5 eV of the Fermi level it is lowest (0.18) at −1.35 eV.", "The rest of the states lies in shells that aren't named, such as most elements' outer s, or in no orbital, as between the atoms. At the Fermi level it is so large that the named shells are a poor description. Most metals' empty p shells aren't projected on, so their neighbours' counts and shares take in part of that weight."]}, "run_times": {"this_property": ["Our DFT code, r²SCAN single point with density of states (4 atoms, 10×10×10 k-mesh, 19×19×19 k-mesh for the density of states): 21 s on 4 vCPUs (AMD EPYC)."]}}